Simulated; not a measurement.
{"formula": "CsAgB2Cl8", "space_group": "P-3", "property": "effective masses", "method": {"name": "r²SCAN+rVV10 without spin–orbit coupling or phonons, as the bare bands' conductivity masses, averaged over each edge's carriers at 300 K", "program": "The DFT code and BoltzTraP2 26.3.1", "known_error": "We have no test on bands as narrow as its holes', whose masses depend strongly on the functional, and whose real carriers often hop as small polarons, while in our tests the electrons' masses of 12 semiconductors were 8% off HSE06's."}, "notes": ["A carrier's mass is the harmonic mean over directions.", "The distance to the next band is the least at one k-point, among the states within 0.1 eV of the edge.", "The remaining notes are on the crystal's structure and ground state.", "r²SCAN+rVV10 puts Cu's and Ag's filled d levels too high, so such a compound's gap is typically 1 to 2 eV too narrow, and can close."], "caution": "Some of these results are doubtful; see the notes after them.", "structure": {"cell": {"a": 6.061, "c": 8.968}, "sites": [["Cs", "1a", 0, 0, 0], ["Ag", "1b", 0, 0, 0.5], ["B", "2d", "1/3", "2/3", 0.2527], ["Cl", "2d", "1/3", "2/3", 0.0457], ["Cl", "6g", 0.0328, 0.3853, 0.3195]], "relaxed_in": "r²SCAN+rVV10", "starting_structure": "a calculated one from the Alexandria database"}, "values": {"electron_mass_mₑ": 1.1, "electron_masses_by_direction_mₑ": {"in the ab plane": 1.2, "along c": 0.94}, "electron_density_of_states_mass_mₑ": 1.0, "effective_density_of_conduction_states_at_300_K_per_cm3": 2.6e+19, "conduction_bottom_at": "Γ", "distance_to_the_next_conduction_band_eV": 1.36, "hole_mass_mₑ": 3.9, "hole_masses_by_direction_mₑ": {"in the ab plane": 2.7, "along c": 36}, "hole_density_of_states_mass_mₑ": 11, "effective_density_of_valence_states_at_300_K_per_cm3": 9e+20, "valence_top_at": "M", "distance_to_the_next_valence_band_eV": 0.01}, "ground_state": {"method": "r²SCAN+rVV10", "program": "dft", "energy_above_hull_meV_per_atom": 12, "magnetic_order": "none"}, "notes_on_the_results": {"notes": ["HSE06 puts the valence top at L, so the holes' masses may differ from these."]}, "run_times": {"this_property": ["r²SCAN+rVV10 single point with band energies, 6 runs (12 atoms, 36 k-points): from 4 s (bands at 38 k-points) to 21 s (bands at 264 k-points) on 16 vCPUs, summing to 74 s.", "r²SCAN+rVV10 single point with band energies (12 atoms, 36 k-points, bands at 1 k-point): 3 s on 4 vCPUs (AMD EPYC).", "BoltzTraP2, band interpolation and Boltzmann transport (12 atoms, 3 bands, 576 irreducible k-points): 20 s on 4 vCPUs (AMD EPYC).", "Together these used 21 vCPU-minutes."]}}